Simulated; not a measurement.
{"formula": "HgIn2Te4", "space_group": "I-42m", "property": "the elastic constants, and the bulk, shear and Young's moduli, in a hybrid", "method": {"name": "small strains in a hybrid, starting from the crystal as relaxed in r²SCAN0", "program": "dft", "run_in": "r²SCAN0", "as_run": ["The DFT code strained the relaxed crystal in r²SCAN0. Its stresses are corrected for a coarse k-mesh by runs of r²SCAN."], "in_general": "The crystal is strained slightly along each independent direction, in the hybrid that relaxed it and its own magnetic order. Each cell's atoms are relaxed on a coarse k-mesh, and r²SCAN's change of stress on a fine one corrects for that, except in a magnetic or correlated insulator, or where a strain nearly closes r²SCAN's gap. The moduli are Hill's means at 0 K. The DFT code relaxes the crystal and each strained cell's atoms, and gives the stresses. Our own scripts combine them and fit the constants.", "caveats": ["Two orderings of Hg and In have been reported. This is the one in I-42m, and the one in I-4 is calculated apart."]}, "notes": ["The DFT code strained the relaxed crystal in r²SCAN0. Its stresses are corrected for a coarse k-mesh by runs of r²SCAN."], "values": {"bulk_modulus_in_GPa": 29, "shear_modulus_in_GPa": 16, "Young's_modulus_in_GPa": 40}, "structure": {"cell": {"a": 6.235, "c": 12.778}, "sites": [["Hg", "2a", 0, 0, 0], ["In", "4d", 0, 0.5, 0.25], ["Te", "8i", 0.2738, 0.2738, 0.1161]], "relaxed_in": "r²SCAN0", "starting_structure": "a guess, made by ordering Hg and In as in a defect stannite, in the cell of an entry of the Crystallography Open Database"}, "notes_on_the_results": {"notes": ["Elastic constants in GPa (atoms relaxed under strains of about 1%, x along a and y in the plane of a and b): C₁₁ = 42.7, C₁₂ = 27.1, C₁₃ = 19.9, C₃₃ = 39.8, C₄₄ = 19.4, C₆₆ = 27.0.", "A polycrystal, by Hill's mean: bulk modulus 28.6 GPa, shear modulus 15.6 GPa, Young's modulus 39.6 GPa, Poisson's ratio 0.27.", "Held at the hybrid's lattice and not its own, and with its atoms relaxed, r²SCAN gives a bulk modulus of 29.0 GPa and a shear modulus of 14.5 GPa."]}, "run_times": {"this_calculation": ["r²SCAN relaxation in a fixed cell for the elastic constants (7 atoms, 200 k-points, 4 steps): 89 s on 4 vCPUs (Intel Xeon).", "r²SCAN relaxation in a fixed cell for the elastic constants, 4 runs (7 atoms, 200 k-points): from 36 s (6 steps) to 75 s (5 steps) on 16 vCPUs, summing to 3.7 min.", "r²SCAN0 relaxation in a fixed cell for the elastic constants, 4 runs (7 atoms, 32 k-points, 3 steps): 2.6 to 4.8 min each on 16 vCPUs, summing to 15 min.", "r²SCAN single point for the elastic constants, 8 runs (7 atoms): from 4 s (32 k-points) to 16 s (200 k-points) on 4 vCPUs (AMD EPYC), summing to 75 s.", "Together these used 5.3 vCPU-hours."]}}